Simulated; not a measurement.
{"formula": "GeP2", "space_group": "Pbam", "property": "point defect", "of": {"defect": "Si on P's site", "site": ["P", "4h", 0.1123, 0.6121, 0.5]}, "method": {"name": "r²SCAN+rVV10 supercell at one k-point, searched from several starting structures in PBEsol, corrected for its size, and set against HSE06's band edges", "program": "VASP 6.6.1, with our DFT code for the band edges and the permittivity, and pydefect 0.10.1 for the correction", "known_error": "Twenty-four acceptors' levels were 0.26 eV from measured ones on average, and mostly too deep; formation energies were 0.5 eV off for Schottky and Frenkel pairs, nearly all in halides, and a like calculation of neutral oxygen vacancies was 0.8 eV off."}, "notes": ["The remaining notes are on the crystal's structure and ground state.", "The gap in r²SCAN+rVV10 is typically 20 to 30% too narrow, by our tests."], "caution": "Some of these results are doubtful; see the notes after them.", "values": {"host_band_gap_eV": 1.64, "stable_charges": [0, -1], "transition_levels": [{"charges": "0/-1", "above_valence_band_eV": 0.79, "below_conduction_band_eV": 0.85}], "formation_energy_with_fermi_level_at_valence_band_top_eV": {"+1": 1.67, "0": 1.36, "-1": 2.14}, "formation_energy_with_fermi_level_in_mid_gap_eV": 1.32, "growth_for_these_energies": {"favours_the_defect": "most", "chemical_potentials_from_elements_at_0_K_eV": {"Si": -0.52, "P": 0.0}, "in_equilibrium_with": ["elemental P", "solid SiP₂ from the Materials Project"]}, "unpaired_electrons": {"0": 1, "-1": 0}, "capture_of_a_carrier": {"charge_before": 0, "captures": "electron", "zero_phonon_line_eV": 0.85, "relaxation_energy_eV": 0.27, "mean_phonon_energy_meV": 27, "huang_rhys_factor": 9.8, "classical_barrier_to_nonradiative_capture_eV": 0.32, "emission_peak_if_radiative_eV": 0.59, "emission_width_at_300_K_eV": 0.29}}, "structure": {"cell": {"a": 10.056, "b": 14.477, "c": 3.504}, "sites": [["Ge", "4g", 0.0849, 0.1429, 0], ["Ge", "4h", 0.1978, 0.7686, 0.5], ["P", "4g", 0.1561, 0.2957, 0], ["P", "4g", 0.2242, 0.5486, 0], ["P", "4h", 0.0542, 0.8959, 0.5], ["P", "4h", 0.1123, 0.6121, 0.5]], "relaxed_in": "r²SCAN+rVV10", "starting_structure": "a guess, made by putting other elements into another crystal's structure, and relaxing or resizing it with learned potentials"}, "ground_state": {"method": "r²SCAN+rVV10", "program": "our DFT code", "energy_above_hull_meV_per_atom": 3, "magnetic_order": "none"}, "notes_on_the_results": {"notes": ["Charges from +1 to −1 were calculated, in a supercell of 72 atoms whose images lie 10.1 Å apart. There, at one mean-value k-point, away from Γ, VASP relaxed ten defect structures with PBEsol, and then, with r²SCAN+rVV10, the best at each charge that the defect held. A relaxation stops, often at its first step in the second functional, once it is predicted to gain under 4 meV more in the first or 8 meV in the second, and that gain is counted. One that runs out of steps may have up to 50 meV left. The size correction (after Kumagai and Oba) uses a static permittivity of 9.5 to 12.1 by axis. Of three sites it is on the one that is lowest at a charge of −1, by 0.25 and 0.41 eV in PBEsol. Its other charges were started only there, and on another site its levels may differ. Of the four sites that P has, only three were calculated.", "Aligned by the mean electrostatic potential, HSE06's valence-band top lies 0.23 eV below r²SCAN+rVV10's, and its conduction-band bottom 0.20 eV above r²SCAN+rVV10's, whose gap is 1.21 eV with the supercell's settings. Unless it is said below, a deep level stays put while those edges move, so its depth changes by that edge's shift.", "No positive state was found to be stable in the gap (though the crossing (+1/0) lies only 0.31 eV inside the valence band).", "At a charge of −1, it has 2 P at 2.37 Å and 1 Ge at 2.48 Å, where P had 2 P at 2.28 Å and 1 Ge at 2.42 Å. At a charge of 0, with one unpaired electron and 43% of the atoms' spin on one Si, it has 2 P at 2.33 Å and 1 Ge at 2.44 Å, where P had 2 P at 2.28 Å and 1 Ge at 2.42 Å.", "These energies put the crystal 3 meV per atom above its competing phases of other formulas, which is within the functional's error, so it is taken as level with them, which narrows the chemical potentials' range or fixes them.", "At a charge of 0 the defect can capture an electron from the conduction-band bottom, which frees 0.85 eV. The atoms then move, by 3.4 amu^½ Å in mass-weighted distance, and give 0.27 eV to phonons, so the emission peaks at 0.59 eV. By the forces that set off that motion, the phonons' mean energy is 27 meV, and so the Huang–Rhys factor is 9.8. That makes the band 0.20 eV wide at half its height in the cold, and 0.29 eV at 300 K. The two states' parabolas cross 0.32 eV up, which is the classical barrier to capture without light. Any error in HSE06's gap passes into these energies. Stiff modes rule the phonons' mean energy, so the Huang–Rhys factor is a lower bound. In our tests in GaN, this method's emission peaks were 0.15 to 0.9 eV too low.", "At a charge of +1, where it isn't stable, the last carriers may be the band's own, which only so small a cell holds near the defect. Only the nearest neighbours are listed, so longer bonds may be left out.", "The remaining notes are on the crystal's structure and ground state.", "Learned potentials relaxed some other structures of this formula and put them higher, and DFT didn't calculate them, so one may still be lower."]}, "run_times": {"this_property": ["Our DFT code, r²SCAN single point (24 atoms, 20 k-points): 12 s on 4 vCPUs (AMD EPYC).", "Our DFT code, r²SCAN single point (24 atoms, 84 k-points): 12 s on 16 vCPUs (AMD EPYC).", "Our DFT code, r²SCAN single point with band energies, 2 runs (24 atoms, 20 k-points): 8 s (bands at 14 k-points) and 15 s (bands at 43 k-points) on 16 vCPUs (AMD EPYC).", "Our DFT code, r²SCAN single point with band energies, 2 runs (24 atoms, 20 k-points): 14 s (bands at 7 k-points) and 17 s (bands at 12 k-points) on 4 vCPUs (AMD EPYC).", "Our DFT code, HSE06 single point with band energies (24 atoms, 32 k-points, bands at 3 k-points): 3.4 min on 32 vCPUs (Intel Xeon).", "Our DFT code, r²SCAN single point with band energies (24 atoms, 32 k-points, bands at 4 k-points): 28 s on 4 vCPUs (Intel Xeon).", "Our DFT code, r²SCAN DFPT Γ-point phonons, permittivity and Born charges with their ground state (24 atoms, 60 k-points, further k-points of its own for the field's response): 7.1 min on 16 vCPUs (Intel Xeon).", "pydefect, finite-size charge corrections, 11 runs: 2 to 3 s each on 4 vCPUs (AMD EPYC), summing to 28 s.", "Its runs, timed or not, include those on the perfect crystal, and any on an element, but not those behind its hull of competing phases."]}}